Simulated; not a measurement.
{"formula": "NbCo3", "space_group": "P6_3mc", "property": "relaxed structure and ground state", "method": {"name": "optB86b-vdW", "program": "VASP 6.6.1", "in_general": "The crystal is relaxed with density functional theory in VASP, a plane-wave PAW code, using optB86b-vdW, a nonlocal van der Waals functional, with spin. DFT starts from a learned potential's guess (PET-MAD or PET-OMat) where that lies near the starting structure, and from the starting structure too where the guess goes far. A few collinear magnetic orders are tried wherever a moment survives, and the relaxation keeps the starting symmetry unless such an order lowers it. All this is at 0 K, for perfectly ordered crystals, without zero-point energy, spin–orbit coupling or a Hubbard U. VASP gives the energies, forces and stresses, and our own optimiser moves the atoms and the cell, with the stress corrected for the finite cutoff.", "caveats": ["This functional's exchange is a GGA's, which makes a magnetic insulator's gap far too narrow, or closes it. In our test rev-vdW-DF2 gave NiCl₂ 1.0 eV, where HSE06 gave 4.2.", "The real crystal is a Laves phase of the MgNi₂ type, with Co on a quarter of the Nb sites. This is an ordered model of it."]}, "notes": ["This functional's exchange is a GGA's, which makes a magnetic insulator's gap far too narrow, or closes it. In our test rev-vdW-DF2 gave NiCl₂ 1.0 eV, where HSE06 gave 4.2."], "values": {"volume_Å3_per_atom": 12.07, "density_g_per_cm3": 9.27, "formation_energy_eV_per_atom": -0.116, "band_gap_eV": 0.0, "magnetic_order": "ferromagnetic", "net_spin_moment_μB_per_formula_unit": 1.93, "largest_atomic_spin_moment_μB": 1.37}, "structure": {"cell": {"a": 4.675, "c": 15.312}, "sites": [["Nb", "2a", 0, 0, 0], ["Nb", "2a", 0, 0, 0.1889], ["Nb", "2b", "1/3", "2/3", 0.2714], ["Co", "2b", "1/3", "2/3", 0.451], ["Co", "2b", "1/3", "2/3", 0.7248], ["Co", "2b", "1/3", "2/3", 0.9731], ["Co", "6c", 0.1649, 0.8351, 0.8507], ["Co", "6c", 0.4999, 0.5001, 0.5994]], "relaxed_in": "optB86b-vdW", "starting_structure": "a calculated one from the Materials Project", "before_relaxation": {"space_group": "P6_3mc", "cell": {"a": 4.72, "c": 15.472}, "sites": [["Nb", "2a", 0, 0, 0], ["Nb", "2a", 0, 0, 0.19], ["Nb", "2b", "1/3", "2/3", 0.2693], ["Co", "2b", "1/3", "2/3", 0.4484], ["Co", "2b", "1/3", "2/3", 0.7239], ["Co", "2b", "1/3", "2/3", 0.9725], ["Co", "6c", 0.1648, 0.8352, 0.8505], ["Co", "6c", 0.4997, 0.5003, 0.5988]]}}, "notes_on_the_results": {"notes": ["Relaxed NbCo₃: space group P6_3mc, 24 atoms in the primitive cell, 12.07 Å³ per atom, 9.27 g/cm³", "Neighbours: Nb1 has 15 Co at 2.65 to 2.80 Å and 1 Nb at 2.89 Å. Nb2 has 12 Co (6 at 2.71, 3 at 2.75 and 3 at 2.82 Å) and 4 Nb (1 at 2.89 and 3 at 2.98 Å). Nb3 has 13 Co at 2.63 to 2.96 Å and 3 Nb at 2.98 Å. Co1 has 12 Co (3 at 2.64, 3 at 2.72 and 6 at 2.80 Å) and 4 Nb (1 at 2.75 and 3 at 2.80 Å). Co2 has 6 Co (3 at 2.35 and 3 at 2.36 Å) and 6 Nb (3 at 2.75 and 3 at 2.79 Å) [icosahedron]. Co3 has 9 Co (3 at 2.32, 3 at 2.36 and 3 at 2.72 Å) and 3 Nb at 2.73 Å [icosahedron]. Co4 has 8 Co (6 at 2.31 to 2.36 and 2 at 2.80 Å) and 4 Nb (2 at 2.63, 1 at 2.65 and 1 at 2.82 Å) [icosahedron]. Co5 has 7 Co (6 at 2.34 to 2.36 and 1 at 2.64 Å) and 5 Nb (2 at 2.71, 2 at 2.79 and 1 at 2.96 Å) [icosahedron].", "Formation energy: −0.116 eV per atom, from bcc Nb (space group Im-3m) and ferromagnetic hcp Co (space group P6_3/mmc).", "Magnetism: undecided, since the lowest states are too close to rank with confidence. One has opposed spins and no net moment, and the results here are for another, which is ferromagnetic, with a net moment of 1.93 μB per formula unit (μ₀M = 0.466 T). The moments within atomic spheres, whose radii are about 0.4 of each atom's shortest bond and so grow with it, are Nb1 −0.18, Nb2 −0.17, Nb3 −0.21, Co1 1.37, Co2 0.66, Co3 0.92, Co4 0.62, Co5 0.67 μB.", "This is the lowest state found from 35 collinear starts (one more did not converge). On the structure relaxed from parallel spins, rougher runs with fewer k-points give the states these energies in meV per Co, by the share of pairs that are opposed: parallel with another filling of the orbitals, −22; half of Co2–Co5 at 2.34 Å, none of Co3–Co5 at 2.36 Å, none of Co1–Co5 at 2.64 Å and none of Co1–Co3 at 2.72 Å, −21; all of Co2–Co5 at 2.34 Å, none of Co3–Co5 at 2.36 Å, none of Co1–Co5 at 2.64 Å and none of Co1–Co3 at 2.72 Å, −18.6; parallel, 0. With each relaxed and with the full k-points, the best other state lies 1.1 meV per Co higher. The list leaves out further states, from −11.2 up.", "Band gap (optB86b-vdW): none, so it is a metal. The density of states at the Fermi level, averaged over about 0.1 eV, is 1.43 per eV per atom. Its spin polarisation is 47%, in favour of the minority spin."]}, "run_times": {"this_calculation": ["The learned potential PET-OMat, first guess at the structure, which DFT may not use (24 atoms): 7 s on 4 vCPUs (Intel Xeon).", "VASP, optB86b-vdW single point, 41 runs: from 3.1 min (24 atoms, 98 k-points, light settings) to 2.5 h (48 atoms, 162 k-points, spin-polarised) on 32 vCPUs, summing to 25 h.", "The learned potential PET-OMat, finite-difference Hessian to precondition DFT's relaxation, 4 runs: from 8 s (24 atoms) to 16 s (48 atoms) on 4 vCPUs, summing to 46 s.", "VASP, optB86b-vdW relaxation, 4 runs (spin-polarised): from 1.9 h (24 atoms, 98 k-points, 5 steps) to 4.7 h (24 atoms, 243 k-points, 12 steps) on 32 vCPUs (AMD EPYC), summing to 14 h.", "VASP, optB86b-vdW single point, with its SCF unconverged, 2 runs (24 atoms, 98 k-points, spin-polarised, light settings): 99 min to 2.4 h each on 32 vCPUs (AMD EPYC).", "VASP, check of an input that wasn't run, unfinished: 2 s on 32 vCPUs (AMD EPYC).", "VASP, optB86b-vdW single point with band energies (24 atoms, 324 k-points, bands at 63 k-points, spin-polarised): 2.1 h on 32 vCPUs (AMD EPYC).", "Together these used 1423 vCPU-hours."]}}